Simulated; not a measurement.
{"material": "amorphous SiO₂/largely crystalline HfO₂ with an oxide layer of Nb, at 10.9×10¹⁴ cations/cm²", "family": "thinner and thicker dipole layers between amorphous silica and largely crystalline hafnia", "design": {"dopant": "Nb", "codopant": null, "share": 50, "cations": 12}, "added_cations_1e14_per_cm2": {"Nb": 10.88}, "method": "Learned potentials made this structure. NEP89 quenched the two films, and PET-MAD relaxed them, and then, with every mass set to 25 u, melted the middle of the stack at 5000 K, held it at 3200 K for 4.5 ps, cooled it to 1400 K in 9 ps and then to 100 K, and relaxed it. r²SCAN at 500 eV (PAW, Γ point, dipole correction) then relaxed it for up to 12 steps, towards 0.12 eV/Å. Atoms tagged 0 stayed where the potentials put them, and those tagged 2 moved as one body. The undoped stacks' and crystalline oxides' values were calculated beforehand in the DFT code, with the same PAW files. A threshold shift is the vacuum step of a blank, which is the same stack with a layer of HfO₂, less this stack's. The blank's layer has as many cations as this one. What HSE06 adds to the blank is taken from a blank with eight. No cell was tested for whether bonds still join the silica to the hafnia.", "check_against_measurements": "At this dose the method failed its check. With La, Al and Y, mean shifts from the blank were 0.37 V off, where predicting no shift gives 0.29, though the three came out in the measured order. From the stack with no layer, which wasn't the check's zero, they were 0.20 V off. The measured values were interpolated or scaled from other doses, and the other elements and quantities are unchecked at this one. No measured shift was compared for Nb.", "limits": "There is no silicon channel, gate metal or fixed charge, and the layer was put at the interface by hand. The potentials have no explicit long-range electrostatics. PET-MAD's energies favour large dipoles more than r²SCAN's do, so it probably exaggerates differences between layers. The slab's free faces can set its gap. The melt's height is fixed by an assumed volume for each oxide, which the added thickness mostly repeats.", "note": "This is one small glass. Its step scatters from glass to glass by 0.6 to 1.2 V, depending on the layer, so only the mean of many is a prediction. A state's shares are as the DFT code divides it among the atoms, and another division would give other shares.", "zero_of_the_shifts": "The blank only adds HfO₂ to HfO₂, which should shift nothing, yet its vacuum step lies 0.41 ± 0.05 V from that of the stack with no layer, for an unknown cause. So the zero of these shifts is unsure by about that much, and those from the blank were mostly more negative than the measured ones.", "threshold_shift_of_all_cells_V": {"mean": -0.447, "standard_error": 0.063, "cells": 127, "mean_from_the_stack_with_no_layer": -0.03}, "r2SCAN": {"vacuum_step_hafnia_less_silica_eV": -1.586, "slab_gap_eV": 3.243, "highest_filled_state_shares": {"O": 0.96, "Si": 0.0, "Hf": 0.04, "Nb": 0.0}, "lowest_empty_state_shares": {"O": 0.35, "Si": 0.0, "Hf": 0.02, "Nb": 0.63}, "threshold_shift_V": 0.06, "largest_force_left_eV_per_angstrom": 0.109, "dopants": {"Nb": {"effective_coordination_number": 4.84, "oxygen_bond_angstrom": 1.928, "share_of_its_oxygens_on_Si": 0.28, "share_of_its_oxygens_on_Hf": 0.28}}, "Si_O_Si_bridges": 42, "oxygens_on_one_Si": 12, "O_O_bonds": 0}, "structure_from_the_learned_potentials": {"cell_angstrom": [10.5, 10.5, 31.0], "elements": "O O Si Si O O O O O Si O O O Si Si Si O O Si O Si O O Si O Si O Si O O O O O O O Si Si O Si O Si Si Si O O O Si Si O Si O O O O Si O O Si O O O O O O Si O O O O O Si O Hf O O O O Hf Hf Hf O O O O O Hf O Hf O Hf O O O O Hf Hf O O Hf O O O Hf Hf Hf O O O O Hf O O Hf O O Hf Hf O O O O O O O O Hf O Hf O O O O Hf O O O Hf Hf O Hf O O Hf O Nb Nb O Nb O O O O Nb O Nb O Nb O O O O O Nb Nb O O O O Nb O O Nb O O Nb O O O O O O O O Nb O O", "tags": "010111000101001111101011001110110110000000100001010000011011101101010011221212221111212121112222121211121222112221121122122111121112122122211212111111111111111111111111111111111111111111", "positions_angstrom": [[4.548, 9.423, 6.058], [9.823, 3.515, 9.123], [1.286, 8.733, 8.667], [0.597, 2.568, 9.491], [3.494, 1.229, 13.91], [3.699, 0.302, 10.123], [8.358, 1.677, 8.228], [8.595, 7.397, 7.522], [8.01, 4.345, 7.334], [4.282, 6.611, 10.064], [7.079, 8.586, 5.569], [0.378, 1.545, 10.719], [4.397, 6.359, 8.445], [4.321, 5.8, 6.949], [3.026, 10.174, 13.905], [2.99, 9.506, 10.786], [8.939, 8.934, 9.524], [7.869, 6.221, 12.326], [9.296, 6.513, 11.603], [0.946, 1.65, 8.211], [9.373, 7.474, 8.922], [2.76, 8.645, 7.98], [5.952, 1.364, 9.468], [1.071, 9.197, 18.136], [8.089, 6.135, 5.342], [7.242, 4.876, 5.989], [7.103, 8.645, 11.438], [4.352, 1.664, 9.54], [3.747, 8.097, 10.47], [6.336, 0.711, 5.086], [2.806, 9.693, 12.377], [3.347, 5.457, 10.719], [6.229, 2.314, 7.126], [10.264, 9.238, 17.17], [9.176, 8.97, 20.299], [0.662, 1.818, 6.6], [0.393, 9.435, 5.993], [3.767, 2.085, 8.06], [6.037, 2.273, 5.528], [2.039, 2.406, 6.024], [8.977, 3.139, 7.797], [6.831, 1.205, 8.126], [9.833, 1.248, 11.92], [0.237, 0.528, 5.694], [6.647, 10.227, 7.505], [4.456, 2.57, 5.387], [3.451, 2.866, 6.643], [8.598, 9.174, 11.093], [1.895, 8.942, 5.551], [2.894, 3.913, 10.892], [9.952, 2.892, 6.515], [6.951, 3.549, 5.017], [3.434, 4.455, 6.925], [9.718, 8.455, 5.399], [8.378, 7.651, 5.934], [4.123, 2.889, 10.58], [1.775, 3.616, 9.767], [3.227, 8.516, 6.406], [8.66, 0.272, 11.358], [6.487, 10.062, 14.729], [10.354, 0.39, 13.178], [3.613, 6.975, 6.078], [10.064, 4.767, 14.648], [5.73, 6.488, 10.781], [6.135, 9.835, 6.008], [8.957, 6.345, 10.005], [0.512, 7.299, 8.844], [9.614, 8.115, 11.863], [0.296, 9.447, 7.606], [5.799, 5.492, 6.383], [6.605, 7.176, 11.949], [1.511, 9.411, 10.104], [1.5, 0.207, 24.454], [5.335, 8.961, 23.974], [9.188, 7.164, 22.05], [0.132, 0.211, 25.926], [1.22, 7.015, 22.252], [9.337, 1.957, 25.554], [1.499, 7.207, 24.452], [9.337, 8.955, 25.556], [3.684, 5.332, 20.335], [3.75, 7.479, 18.589], [3.971, 0.225, 22.235], [4.564, 1.144, 17.877], [5.38, 7.21, 25.932], [7.852, 7.301, 20.467], [8.192, 0.207, 25.982], [5.167, 5.506, 21.804], [2.612, 1.957, 24.17], [10.309, 5.464, 21.886], [3.991, 3.733, 22.242], [6.509, 0.192, 22.264], [0.132, 7.21, 25.927], [8.192, 3.708, 25.981], [4.084, 8.956, 25.557], [6.748, 7.207, 24.459], [6.486, 3.756, 22.17], [0.084, 5.463, 23.969], [2.512, 0.355, 20.856], [7.86, 1.957, 24.17], [4.01, 7.39, 21.687], [1.801, 8.96, 20.93], [7.581, 3.733, 20.141], [1.499, 3.707, 24.453], [5.195, 9.031, 21.842], [8.191, 7.206, 25.983], [5.38, 0.209, 25.931], [7.861, 5.458, 24.169], [1.314, 3.448, 18.693], [5.21, 1.993, 21.861], [7.862, 8.956, 24.17], [5.38, 3.709, 25.933], [4.084, 5.457, 25.559], [9.715, 5.842, 17.07], [1.199, 3.797, 22.349], [4.085, 1.956, 25.559], [7.818, 0.088, 20.451], [6.631, 5.531, 20.323], [0.085, 8.962, 23.97], [5.334, 5.462, 23.975], [6.478, 7.234, 22.293], [0.132, 3.708, 25.925], [2.939, 3.708, 25.981], [1.062, 7.761, 18.861], [9.323, 3.511, 18.575], [10.189, 1.9, 21.939], [9.159, 3.659, 21.605], [6.749, 0.206, 24.459], [6.722, 1.91, 20.438], [9.317, 1.484, 19.974], [7.694, 0.177, 18.233], [2.94, 0.207, 25.981], [2.472, 7.1, 20.354], [0.084, 1.962, 23.968], [2.613, 8.958, 24.166], [9.146, 0.187, 22.108], [9.336, 5.457, 25.555], [6.748, 3.708, 24.459], [5.333, 1.962, 23.975], [2.584, 3.697, 20.805], [4.033, 9.144, 14.628], [2.939, 7.207, 25.98], [10.455, 8.921, 21.869], [2.612, 5.458, 24.168], [9.051, 7.727, 16.834], [0.22, 0.715, 15.03], [5.804, 7.424, 13.336], [7.257, 0.311, 16.441], [7.699, 8.03, 15.674], [0.924, 2.343, 14.47], [9.588, 2.767, 12.511], [4.826, 3.557, 15.167], [5.74, 8.392, 14.947], [2.0, 4.626, 14.554], [0.197, 1.904, 18.69], [2.974, 2.466, 16.436], [0.395, 4.002, 13.22], [1.603, 5.548, 17.464], [1.207, 1.995, 20.586], [3.731, 2.049, 20.383], [5.695, 9.352, 17.0], [6.294, 3.466, 18.412], [0.887, 5.929, 15.673], [3.129, 2.951, 14.734], [10.465, 5.499, 12.072], [2.568, 6.899, 15.652], [10.438, 7.417, 15.263], [5.208, 6.916, 16.171], [0.03, 5.004, 18.627], [8.108, 7.502, 18.377], [1.68, 10.068, 14.855], [4.234, 9.819, 18.048], [1.101, 0.089, 19.041], [0.225, 1.493, 16.915], [3.698, 6.36, 17.078], [4.16, 4.614, 17.508], [6.574, 8.922, 20.326], [6.563, 1.985, 16.241], [2.516, 9.478, 17.348], [1.145, 0.288, 22.393], [4.122, 9.758, 19.911], [2.224, 3.59, 12.341], [1.168, 5.397, 20.274], [5.073, 2.932, 17.149], [9.224, 5.654, 19.951], [8.877, 0.388, 15.503]]}, "structure_after_r2SCAN": {"cell_angstrom": [10.5, 10.5, 31.0], "elements": "O O Si Si O O O O O Si O O O Si Si Si O O Si O Si O O Si O Si O Si O O O O O O O Si Si O Si O Si Si Si O O O Si Si O Si O O O O Si O O Si O O O O O O Si O O O O O Si O Hf O O O O Hf Hf Hf O O O O O Hf O Hf O Hf O O O O Hf Hf O O Hf O O O Hf Hf Hf O O O O Hf O O Hf O O Hf Hf O O O O O O O O Hf O Hf O O O O Hf O O O Hf Hf O Hf O O Hf O Nb Nb O Nb O O O O Nb O Nb O Nb O O O O O Nb Nb O O O O Nb O O Nb O O Nb O O O O O O O O Nb O O", "tags": "010111000101001111101011001110110110000000100001010000011011101101010011221212221111212121112222121211121222112221121122122111121112122122211212111111111111111111111111111111111111111111", "positions_angstrom": [[4.548, 9.423, 6.058], [9.818, 3.51, 9.126], [1.286, 8.733, 8.667], [0.596, 2.573, 9.489], [3.568, 1.352, 13.86], [3.7, 0.301, 10.076], [8.358, 1.677, 8.228], [8.595, 7.397, 7.522], [8.01, 4.345, 7.334], [4.281, 6.624, 10.057], [7.079, 8.586, 5.569], [0.389, 1.577, 10.746], [4.397, 6.359, 8.445], [4.321, 5.8, 6.949], [3.075, 10.304, 13.858], [2.994, 9.524, 10.767], [8.974, 8.958, 9.509], [7.863, 6.259, 12.321], [9.291, 6.536, 11.594], [0.946, 1.65, 8.211], [9.377, 7.486, 8.917], [2.76, 8.645, 7.98], [5.956, 1.381, 9.468], [1.207, 9.649, 17.92], [8.089, 6.135, 5.342], [7.242, 4.876, 5.989], [7.12, 8.669, 11.379], [4.355, 1.674, 9.533], [3.741, 8.105, 10.473], [6.336, 0.711, 5.086], [2.832, 9.772, 12.352], [3.348, 5.468, 10.709], [6.229, 2.314, 7.126], [10.515, 9.678, 16.804], [9.195, 9.441, 20.155], [0.662, 1.818, 6.6], [0.393, 9.435, 5.993], [3.767, 2.085, 8.06], [6.037, 2.273, 5.528], [2.039, 2.406, 6.024], [8.977, 3.139, 7.797], [6.831, 1.205, 8.126], [9.828, 1.29, 11.939], [0.237, 0.528, 5.694], [6.647, 10.227, 7.505], [4.456, 2.57, 5.387], [3.451, 2.866, 6.643], [8.623, 9.202, 11.071], [1.895, 8.942, 5.551], [2.887, 3.929, 10.869], [9.952, 2.892, 6.515], [6.951, 3.549, 5.017], [3.434, 4.455, 6.925], [9.718, 8.455, 5.399], [8.378, 7.651, 5.934], [4.109, 2.891, 10.584], [1.772, 3.626, 9.747], [3.227, 8.516, 6.406], [8.677, 0.299, 11.358], [6.518, 10.27, 14.648], [10.313, 0.438, 13.222], [3.613, 6.975, 6.078], [10.145, 4.904, 14.67], [5.728, 6.504, 10.776], [6.135, 9.835, 6.008], [8.945, 6.366, 10.001], [0.512, 7.299, 8.844], [9.621, 8.136, 11.852], [0.296, 9.447, 7.606], [5.799, 5.492, 6.383], [6.608, 7.218, 11.921], [1.508, 9.418, 10.102], [1.511, 0.682, 24.294], [5.346, 9.437, 23.815], [9.195, 7.629, 21.884], [0.143, 0.686, 25.767], [1.237, 7.474, 22.084], [9.348, 2.432, 25.394], [1.51, 7.683, 24.293], [9.348, 9.431, 25.397], [3.705, 5.802, 20.183], [3.822, 7.881, 18.426], [3.992, 0.703, 22.074], [4.868, 1.335, 17.699], [5.391, 7.686, 25.773], [7.896, 7.772, 20.276], [8.203, 0.682, 25.822], [5.198, 5.984, 21.638], [2.623, 2.432, 24.01], [10.324, 5.927, 21.734], [4.018, 4.187, 22.07], [6.527, 0.636, 22.099], [0.144, 7.685, 25.768], [8.203, 4.183, 25.821], [4.095, 9.431, 25.398], [6.76, 7.683, 24.299], [6.506, 4.252, 22.016], [0.096, 5.938, 23.81], [2.543, 0.806, 20.688], [7.871, 2.433, 24.011], [4.023, 7.853, 21.537], [1.79, 9.426, 20.775], [7.603, 4.206, 19.957], [1.51, 4.183, 24.293], [5.218, 9.487, 21.681], [8.202, 7.682, 25.824], [5.391, 0.684, 25.772], [7.872, 5.934, 24.01], [1.306, 3.885, 18.465], [5.233, 2.458, 21.7], [7.874, 9.432, 24.011], [5.392, 4.184, 25.773], [4.095, 5.932, 25.399], [9.772, 6.22, 16.91], [1.227, 4.258, 22.184], [4.096, 2.431, 25.4], [7.839, 0.551, 20.313], [6.643, 6.008, 20.13], [0.096, 9.437, 23.81], [5.345, 5.937, 23.816], [6.499, 7.708, 22.118], [0.143, 4.184, 25.766], [2.95, 4.183, 25.821], [1.119, 8.234, 18.673], [9.32, 3.96, 18.492], [10.233, 2.367, 21.774], [9.199, 4.122, 21.431], [6.76, 0.682, 24.3], [6.78, 2.386, 20.332], [9.376, 1.89, 19.827], [7.707, 0.628, 18.146], [2.951, 0.682, 25.822], [2.489, 7.57, 20.194], [0.096, 2.437, 23.808], [2.624, 9.433, 24.007], [9.173, 0.658, 21.978], [9.347, 5.932, 25.395], [6.759, 4.183, 24.299], [5.344, 2.438, 23.815], [2.626, 4.152, 20.641], [4.096, 9.286, 14.595], [2.95, 7.682, 25.82], [10.462, 9.396, 21.72], [2.623, 5.933, 24.009], [9.194, 8.1, 16.571], [0.208, 0.775, 15.047], [5.816, 7.535, 13.298], [7.184, 0.65, 16.372], [7.827, 8.137, 15.415], [0.99, 2.398, 14.427], [9.582, 2.804, 12.538], [4.812, 3.799, 15.055], [5.832, 8.58, 14.871], [2.032, 4.736, 14.491], [0.21, 2.326, 18.52], [3.086, 2.611, 16.398], [0.404, 4.04, 13.236], [1.662, 5.995, 17.364], [1.258, 2.46, 20.407], [3.785, 2.504, 20.192], [5.875, 9.514, 16.917], [6.367, 3.838, 18.24], [1.002, 6.159, 15.532], [3.151, 3.072, 14.666], [10.458, 5.523, 12.071], [2.764, 6.989, 15.442], [10.623, 7.668, 15.059], [5.341, 7.125, 16.154], [0.046, 5.435, 18.49], [8.302, 8.036, 18.15], [1.738, 10.23, 14.8], [4.402, 10.024, 17.964], [1.168, 0.539, 18.823], [0.069, 1.892, 16.774], [3.789, 6.603, 16.98], [4.149, 4.848, 17.417], [6.586, 9.377, 20.127], [6.672, 2.383, 16.027], [2.692, 9.901, 17.218], [1.178, 0.769, 22.225], [4.131, 10.127, 19.811], [2.209, 3.642, 12.323], [1.193, 5.843, 20.114], [5.159, 3.205, 16.997], [9.248, 6.142, 19.792], [8.825, 0.495, 15.489]]}, "run_times": ["melt and quench of 2 cells with the learned potential PET-MAD, 64 runs (186 atoms): 3,165 to 6,610 s each on 4 vCPUs (AMD EPYC, Intel Xeon).", "r²SCAN relaxation, 128 runs (186 atoms): 113 to 1,153 s each on 16 vCPUs (AMD EPYC, Intel Xeon).", "HSE06 single point, 4 runs (186 atoms): 591 to 1,228 s each on 16 vCPUs (AMD EPYC, Intel Xeon)."]}